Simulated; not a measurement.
{"formula": "CsRbSe2", "space_group": "P-62m", "property": "electric field gradients and quadrupole couplings", "method": {"name": "r²SCAN+rVV10", "program": "dft", "known_error": "In our tests on 74 crystals, 83 quadrupole couplings of various elements lay typically 10% from the measured ones, and within 25% four times in five, though small ones can be far off."}, "notes": ["The gradients are for atoms at rest. Vzz is the tensor's principal value of largest size. A coupling is the size of eQVzz/h, for the isotope's tabulated quadrupole moment Q (Stone, IAEA, INDC(NDS)-0833, 2021). A site's number counts its element's sites in the structure's order.", "The remaining notes are on the crystal's structure and ground state.", "The gap in r²SCAN+rVV10 is typically 20 to 30% too narrow, by our tests."], "values": {"sites": {"Cs": {"Vzz_1e21_V_per_m2": -0.35, "asymmetry": 0.72, "isotope": "133Cs", "quadrupole_coupling_size_MHz": 0.029, "highest_NQR_line_MHz": 0.006}, "Rb": {"Vzz_1e21_V_per_m2": 0.85, "asymmetry": 0.56, "Vzz_axis": "along c", "isotope": "87Rb", "quadrupole_coupling_size_MHz": 2.74, "highest_NQR_line_MHz": 1.44}, "Se1": {"Vzz_1e21_V_per_m2": 62.1, "asymmetry": 0.0}, "Se2": {"Vzz_1e21_V_per_m2": 61.7, "asymmetry": 0.0}}}, "structure": {"cell": {"a": 9.441, "c": 6.386}, "sites": [["Cs", "3f", 0.3571, 0, 0], ["Rb", "3g", 0.6881, 0, 0.5], ["Se", "2e", 0, 0, 0.1887], ["Se", "4h", "1/3", "2/3", 0.3118]], "relaxed_in": "r²SCAN+rVV10", "starting_structure": "a calculated one from the Open Quantum Materials Database"}, "ground_state": {"method": "r²SCAN+rVV10", "program": "dft", "energy_above_hull_meV_per_atom": 24, "magnetic_order": "none"}, "run_times": {"this_property": ["r²SCAN+rVV10 single point with electric field gradients (12 atoms, 96 k-points): 20 s on 4 vCPUs (AMD EPYC)."]}}